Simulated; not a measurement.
{"formula": "CeCr2VO6", "space_group": "R3", "property": "magnetic ground state among collinear orders", "method": {"name": "r²SCAN+U (U = 1 eV on Ce, 1 eV on Cr and 1 eV on V)", "program": "dft", "known_error": "On oxides and halides with a U in our tests, it told rightly whether a magnet has a net moment or is an antiferromagnet in 158 of 184, missed measured ordered moments by 0.3 μB on average, and gave an order to 10 of 11 that really have none."}, "notes": ["The moments are spins alone, and a site's is that within a sphere whose radius is about 0.4 of its atom's shortest bond.", "A label such as Cr2 counts that element's sites, in the structure's order.", "The electrons with a U may settle in several states, and this is the lowest that a search found in this cell. The moment on Ce is the spin alone, without the orbital moment, which opposes the spin and is usually larger.", "In our tests on oxides, the gap in r²SCAN with a U missed measured ones by 0.5 eV on average, and was about as often too wide as too narrow."], "caution": "Some of these results are doubtful; see the notes after them.", "structure": {"cell": {"a": 5.303, "c": 13.557}, "sites": [["Ce", "3a", 0, 0, 0], ["Cr", "3a", 0, 0, 0.2336], ["Cr", "3a", 0, 0, 0.7438], ["V", "3a", 0, 0, 0.5374], ["O", "9b", 0.0332, 0.3337, 0.8184], ["O", "9b", 0.1018, 0.7464, 0.3095]], "relaxed_in": "r²SCAN+U (U = 1 eV on Ce, 1 eV on Cr and 1 eV on V)", "starting_structure": "a calculated one from the Alexandria database"}, "values": {"magnetic_order": "ferrimagnetic", "kind_of_order_is_decided_in_this_method": true, "net_moment_μB_per_formula_unit": 3.0, "magnetisation_T": 0.32, "site_moments_μB": {"Ce": 0.91, "Cr2": 2.39, "Cr1": -2.35, "V": 1.59}, "list_of_orders": [{"order": "spins opposed in all of the Cr2–V pairs at 2.80 Å, all of the Cr1–V pairs at 3.09 Å, none of the Cr2–V pairs at 3.51 Å, all of the Cr1–Cr2 pairs at 3.72 Å, none at 3.89 Å and none of the Ce–Cr1 pairs at 3.17 Å", "energy_meV_per_magnetic_atom": -0.1}, {"order": "the ground state's order (spins opposed in none of the Cr2–V pairs at 2.80 Å, all of the Cr1–V pairs at 3.09 Å, none of the Cr2–V pairs at 3.51 Å, all of the Cr1–Cr2 pairs at 3.72 Å, all at 3.89 Å and all of the Ce–Cr1 pairs at 3.17 Å)", "energy_meV_per_magnetic_atom": 0}, {"order": "spins opposed in none of the Cr2–V pairs at 2.80 Å, 2/3 of the Cr1–V pairs at 3.09 Å, 1/3 of the Cr2–V pairs at 3.51 Å, 1/3 of the Cr1–Cr2 pairs at 3.72 Å, 2/3 at 3.89 Å and all of the Ce–Cr1 pairs at 3.17 Å", "energy_meV_per_magnetic_atom": 0.6}, {"order": "Ce and V opposed to Cr (spins opposed in all of the Cr2–V pairs at 2.80 Å, all of the Cr1–V pairs at 3.09 Å, all of the Cr2–V pairs at 3.51 Å, none of the Cr1–Cr2 pairs at 3.72 Å, none at 3.89 Å and all of the Ce–Cr1 pairs at 3.17 Å)", "energy_meV_per_magnetic_atom": 2.2}, {"order": "Ce opposed to Cr and V (spins opposed in none of the Cr2–V pairs at 2.80 Å, none of the Cr1–V pairs at 3.09 Å, none of the Cr2–V pairs at 3.51 Å, none of the Cr1–Cr2 pairs at 3.72 Å, none at 3.89 Å and all of the Ce–Cr1 pairs at 3.17 Å)", "energy_meV_per_magnetic_atom": 6.6}, {"order": "Ce and Cr opposed to V (spins opposed in all of the Cr2–V pairs at 2.80 Å, all of the Cr1–V pairs at 3.09 Å, all of the Cr2–V pairs at 3.51 Å, none of the Cr1–Cr2 pairs at 3.72 Å, none at 3.89 Å and none of the Ce–Cr1 pairs at 3.17 Å)", "energy_meV_per_magnetic_atom": 18.5}]}, "ground_state": {"method": "r²SCAN+U", "program": "dft", "energy_above_hull_meV_per_atom": 93}, "notes_on_the_results": {"notes": ["By their coarse meshes of k-points, the list's energies can be several meV off.", "The crystal's relaxation began in space group P1 with 10 atoms in the primitive cell, and ended within 0.03 Å of the higher symmetry of space group R3.", "Cr and V spins are parallel out to 2.80 Å, and opposed in all of the Cr1–V pairs at 3.09 Å and in none of the Cr2–V pairs at 3.51 Å. The pairs of Cr and V spins that O bridges at over 140° are Cr–O–Cr at 3.89 Å (154°), all opposed.", "This is the lowest state found from 33 collinear starts. The list's distances and energies, per Ce or Cr or V atom, are from rougher runs with fewer k-points, on the structure relaxed from parallel spins. With the two compared states relaxed and with the full k-points, none of them lies lower. Some spins of a parallel start turned over by themselves, so there is no relaxed parallel state to compare with. The list leaves out further states, from +2.0 up."]}}